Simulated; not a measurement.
{"series": "Crystals of Al2 with 2 ligands bound by 1 C, 2 ligands bound by 2 N to 2 metal atoms", "what_changes": "the ligands, or the crystal's form", "about": "These values are gathered from the members' own records, and the series may have further members that aren't given here. A pair of members is compared in the methods that have both. The methods disagree on it if two put it in opposite orders, each by more than any stated margin, and it's otherwise too close to tell if one is within that margin. Signs are counted likewise. A percentage is null where the mean size is within the margin. Agreement between methods doesn't show that they're right.", "quantities": [{"quantity": "the static energy of sublimation, in kJ/mol", "methods_and_checks": ["Plane-wave PAW DFT in VASP 6.6.1, at 520 eV, without spin–orbit coupling. rev-vdW-DF2 relaxed the crystal, with its cell and in its starting symmetry unless a mode at Γ proved clearly unstable, and the free molecule. r²SCAN-D4, r²SCAN+rVV10 and, in all but the dearest crystals, PBE0-D4 are single points on those structures. The compound is taken to stay this crystal and to evaporate whole: melting, other crystal forms, the loss of a ligand and decomposition weren't calculated, so a value doesn't show that it can be sublimed. In a check against measurements, rev-vdW-DF2 met our marks for enthalpies and temperatures, but missed our mark for changes between like compounds. They're mostly halides, carbonyls, cyclopentadienyls and β-diketonates, with no amide or alkoxide. Some vibrations, single points and gases' shapes were redone after its first scores. On 69 measured crystals the enthalpy's mean error was 13% in rev-vdW-DF2, 13% in r²SCAN-D4, 19% in r²SCAN+rVV10 and 11% in PBE0-D4, with biases of +8%, +3%, +17% and +3%. Part of that is the measurements', as two of one compound differ by 13% on average, in the 39 that have several. In rev-vdW-DF2 the change between 92 like pairs was off by 14 kJ/mol (81% of its mean size), with the right sign in 40 of the 53 changes of 10 kJ/mol or more. On 29, the kelvins at which a measured pressure is reached were off by 8%, 12%, 8% and 12%, in that order of methods, and the pressures by a mean 1.0, 1.6, 1.0 and 1.7 powers of ten. For the 16 metal-organics, hypothetical packings included, log10 of the calculated pressure over the measured one averaged +1.2, +1.9, +0.1 and +2.4, and 9 M(acac)3's entropies of sublimation were 12 to 20% too high, which r²SCAN+rVV10's high enthalpies offset. Hypothetical packings were off by 24% in 25 enthalpies and 15% in 6 temperatures, in rev-vdW-DF2. The worst temperature, ZrBr4's, was off by -44%."], "members": [{"member": "Al2(C9H14N2)2(Me)2 (C9H14N2 is CC(C)(C)[N-]Cc1ccc[n-]1; Me is [CH3-]) in C2/c, COD 7016216", "rev-vdW-DF2": 157.8, "r²SCAN-D4": 146.2, "r²SCAN+rVV10": 163.6, "PBE0-D4": 141.6}, {"member": "Al2(C9H14N2)2(Me)2 (C9H14N2 is CC(C)(C)[N-]Cc1ccc[n-]1; Me is [CH3-]) in P2_1/c, COD 7016218", "rev-vdW-DF2": 143.0, "r²SCAN-D4": 129.4, "r²SCAN+rVV10": 145.8, "PBE0-D4": 127.5}], "agreement": {"margin": 2.0, "all methods": {"on_each_member's_sign": {"agree": 2, "disagree": 0}, "on_each_pair's_order": {"agree": 1, "disagree": 0}}, "r²SCAN-D4 against rev-vdW-DF2": {"on_each_member's_sign": {"agree": 2, "disagree": 0}, "on_each_pair's_order": {"agree": 1, "disagree": 0}, "mean_difference": -12.6, "mean_absolute_difference_as_percent_of_the_mean_size": 8.4, "mean_absolute_difference_in_changes_between_members_as_percent_of_their_mean_size": 13.5}, "r²SCAN+rVV10 against rev-vdW-DF2": {"on_each_member's_sign": {"agree": 2, "disagree": 0}, "on_each_pair's_order": {"agree": 1, "disagree": 0}, "mean_difference": 4.3, "mean_absolute_difference_as_percent_of_the_mean_size": 2.9, "mean_absolute_difference_in_changes_between_members_as_percent_of_their_mean_size": 20.3}, "PBE0-D4 against rev-vdW-DF2": {"on_each_member's_sign": {"agree": 2, "disagree": 0}, "on_each_pair's_order": {"agree": 1, "disagree": 0}, "mean_difference": -15.9, "mean_absolute_difference_as_percent_of_the_mean_size": 10.5, "mean_absolute_difference_in_changes_between_members_as_percent_of_their_mean_size": 4.7}}}]}